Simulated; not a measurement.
{"formula": "CuP4N7", "space_group": "Pmn2_1", "property": "elastic stiffness", "method": {"name": "r²SCAN, from the stresses under strains of about 1% with the atoms relaxed, at 0 K", "program": "dft", "known_error": "In our tests of r²SCAN on semiconductors and insulators without moments, the bulk modulus was typically 6% from the measured one (167 crystals), and the shear modulus 4%, mostly too high (57)."}, "notes": ["The constants are the independent ones, in Voigt's notation, with x along a and y in the plane of a and b.", "The first three moduli are a polycrystal's, as Hill's means of Reuss's and Voigt's bounds, and they give the sound speeds and the Debye temperature. The hydrostatic bulk modulus is a single crystal's, in the limit of zero pressure. The minimum conductivity is Cahill's estimate of what vibrations alone would carry in the same solid fully disordered, at high temperature, and isn't the crystal's.", "An elastically stable crystal can still have unstable vibrations.", "The remaining notes are on the crystal's structure and ground state.", "The gap in r²SCAN is typically 20 to 30% too narrow, by our tests."], "structure": {"cell": {"a": 12.076, "b": 4.962, "c": 4.647}, "sites": [["Cu", "2a", 0, 0.1624, 0], ["P", "4b", 0.1197, 0.6686, 0.0815], ["P", "4b", 0.2491, 0.8242, 0.553], ["N", "2a", 0, 0.7665, 0.9732], ["N", "4b", 0.1384, 0.7311, 0.4125], ["N", "4b", 0.1413, 0.3553, 1.0002], ["N", "4b", 0.2179, 0.8693, 0.9096]], "relaxed_in": "r²SCAN", "starting_structure": "a calculated one from the Alexandria database"}, "values": {"bulk_modulus_GPa": 137, "shear_modulus_GPa": 92.5, "young_modulus_GPa": 227, "poisson_ratio": 0.22, "elastically_stable": true, "elastic_constants_GPa": {"C11": 288, "C12": 96.7, "C13": 44.6, "C22": 337, "C23": 37.4, "C33": 266, "C44": 74.6, "C55": 64.7, "C66": 102}, "density_g_per_cm3": 3.4, "hydrostatic_bulk_modulus_GPa": 135, "bulk_modulus_bounds_GPa": [135, 139], "shear_modulus_bounds_GPa": [89.4, 95.7], "universal_anisotropy_index": 0.38, "bulk_over_shear_modulus": 1.48, "young_moduli_along_x_y_z_GPa": [256, 303, 257], "linear_compressibilities_along_x_y_z_per_TPa": [2.34, 1.95, 3.1], "longitudinal_sound_speed_km_per_s": 8.75, "transverse_sound_speed_km_per_s": 5.21, "mean_sound_speed_km_per_s": 5.77, "debye_temperature_K": 759, "minimum_lattice_thermal_conductivity_W_per_m_K": 2.1}, "ground_state": {"method": "r²SCAN", "program": "dft", "energy_above_hull_meV_per_atom": 22, "magnetic_order": "none"}, "run_times": {"this_property": ["r²SCAN relaxation in a fixed cell for the elastic constants, 7 runs (24 atoms, 72 k-points): from 8 s (2 steps) to 31 s (6 steps) on 16 vCPUs (AMD EPYC), summing to 2.9 min."]}}